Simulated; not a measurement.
{"film": "amorphous InGaZnO₄ (cooled at 270 K/ps)", "defect": "an oxygen vacancy", "method": "Plane-wave PAW DFT in VASP 6.6.1, with the potentials In_d, Ga_d_GW, Zn, O and H, at 450 eV, in a periodic amorphous cell of about 72 metal atoms, made self-consistent at the one k-point (¼, ¼, ¼). Each run begins with a rough one in PBEsol, which in a charged cell gives a BRMIX warning, as it starts from neutral atoms. Every run is a single point at a structure that r²SCAN relaxed in our DFT code, in a cell that a learned potential had quenched. A defect's structure is a minimum from a search about one site. It needn't be the lowest there, nor its charge the stable one. The cell has one defect for about 100 O, and a uniform background cancels any charge. Its O are matched to the perfect film's by the least movement, which also names any vacant site, and a distance from the defect is from the nearest of that site and its H. The O K edge is the absorption of X-rays by one O's 1s electron, in the dipole approximation, as the mean of three polarisations. The cell is made self-consistent, without spin, with a whole 1s electron or half of one taken from that O and from the cell, in the meta-GGA r²SCAN or LAK. With that density held, the empty levels are found at four special k-points. A line's energy is its level, plus the cost in total energy of the whole hole in the same functional, plus one constant for each method, which puts crystalline ZnO's highest peak at 537.6 eV, the median of seven published spectra, which span 1.1 eV. Lines are Gaussians, 1 eV wide at half height, and there are no vibrations or excitations of a second electron. Everything is for 528 to 548 eV. The edge is where the cross-section first reaches 0.25 Mb, the mean energy is weighted by it, and a peak is a maximum that stands out by 3% of the highest. An initial-state shift is the depth of r²SCAN's 1s level with no hole, less the mean in the perfect cell. For that, the levels of the half of the atoms that lie furthest from the defect are aligned with the perfect cell's. The O is the hydroxyl's, or at a vacancy the one within 4 Å whose level the vacancy changes most, up or down. It's compared with the O at the same site of the perfect film. A film's spectrum would be the mean over all its O. The initial-state shifts aren't corrected for the charged defect's periodic images or background. In, Ga and Zn count as bonded to O within 2.65, 2.35 and 2.5 Å, and to H within 2.45, 2.2 and 2.25, and H to O within 1.3.", "film's_making": "The film is modelled by 8 cubic, periodic and stoichiometric cells of 168 atoms, with no surface and no hydrogen of their own. A learned potential cooled each from a melt, at 270 K/ps from 1,900 to 700 K, at no pressure. r²SCAN relaxed the cells to zero pressure, though a cube keeps a shear stress of about 1 GPa, and aged them: it put a vacancy (neutral, and +2) or a proton at each O, or a hydride beside each metal atom, relaxed, undid that and relaxed again, and kept any form that was over 0.04 eV lower with no O–O or metal–metal bond. A wider search can still find lower ones. A sputtered or ALD film isn't made so, and its structure may differ.", "known_errors": "At three sites in r²SCAN with a whole hole, a 3×3×3 mesh in place of the four k-points changed the cross-section by 1% on average, and moved the edge and peaks by at most 0.1 eV, though a faint peak can come or go. No larger cell was tried, and no second code has repeated a spectrum.", "lab_check": "Six measured peaks of crystalline β-Ga₂O₃, In₂O₃ and Mg(OH)₂ were compared with our nearest ones. On the scale that we had fixed beforehand, from the highest peaks of ZnO and MgO, r²SCAN's with a whole hole were 1.0 eV off on average, or 30% of the peaks' spacing, which misses our bar of 15%. That matched different peaks of MgO, so after seeing the spectra we set the scale here on ZnO alone. On it the miss is 0.5 eV (15%) with a whole hole in either functional, which is no fresh test. Half a hole does as well on the oxides, but gives no separate first peak in the hydroxide. The heights weren't checked, and we found no measured spectrum of a film like these or of a defect.", "series": "O K edges: oxygen vacancies in amorphous InGaZnO₄ (cooled at 270 K/ps)", "cell": {"name": "cell 3, site 121", "atoms_with_no_defect": "In24 Ga24 Zn24 O96", "side_Å": 13.01, "film's_density_g/cm³": 5.75}, "charge": "+2", "metals_about_the_vacant_site_in_the_perfect_film": "In2Zn2", "atoms_within_4_Å_of_the_defect_or_described_below,_by_their_numbers_in_this_cell,_xyz_in_Å": "the vacant site: 0.00 0.00 0.00; In 2: -0.14 -1.47 -1.60; In 14: 2.39 0.25 -0.03; O 125: 0.30 0.59 -2.40; Zn 60: -2.51 0.78 -0.47; O 129: -2.07 -0.76 -1.50; O 142: 1.68 2.05 0.59; O 86: 2.07 -1.25 -1.62; Zn 55: -1.21 0.24 2.67; O 163: 2.32 -1.28 1.34; Zn 52: 0.15 3.05 -0.22; O 137: -0.13 -3.07 -0.29; O 109: -2.52 1.10 1.50; O 136: -1.58 2.44 -1.16; O 79: 0.70 0.83 3.04; Ga 28: -0.55 2.21 -2.66; O 82: -1.23 -1.70 2.85; Ga 40: 1.22 2.59 2.57; Zn 49: 2.21 -0.57 3.18; In 1: -0.60 -3.49 1.69; O 97: -0.02 3.61 1.58; In 4: 2.13 0.31 -3.34; O 158: 3.24 1.43 -1.81", "about_this_form": ["The perfect film here is a lower form of the cell, to which the search for this defect led."], "O": "atom 109", "is": "the most changed O within 4 Å", "neighbours_(and_how_many_O_each_metal_has)": "Zn at 1.92 Å (4 O), Zn at 1.95 Å (4 O), Zn at 1.99 Å (4 O), Zn at 2.03 Å (4 O)", "from_the_defect_Å": 3.13, "in_the_perfect_film": "Zn at 1.93 Å (4 O), Zn at 1.97 Å (5 O), Zn at 2.03 Å (4 O), Zn at 2.03 Å (5 O)", "moved_from_there_Å": 0.2, "initial-state_shift_in_r²SCAN_eV": 0.81, "of_which_the_change_from_the_perfect_film_eV": 0.88, "absorption_in_the_perfect_film": {"cross-section_in_Mb_at_every_0.5_eV_from_528_eV": {"r²SCAN, whole hole": "0.00 0.00 0.00 0.00 0.00 0.00 0.02 0.06 0.12 0.21 0.38 0.65 0.98 1.18 1.38 1.65 1.47 0.96 0.65 0.55 0.53 0.53 0.49 0.45 0.41 0.42 0.44 0.40 0.38 0.39 0.37 0.36 0.39 0.41 0.40 0.39 0.38 0.38 0.37 0.35 0.36", "r²SCAN, half a hole": "0.00 0.00 0.00 0.00 0.01 0.02 0.05 0.09 0.14 0.22 0.35 0.54 0.68 0.83 1.31 1.82 1.74 1.32 0.99 0.83 0.80 0.74 0.67 0.59 0.56 0.58 0.54 0.50 0.50 0.47 0.44 0.45 0.47 0.47 0.46 0.45 0.45 0.43 0.40 0.41 0.40", "LAK, whole hole": "0.00 0.00 0.00 0.00 0.00 0.01 0.03 0.07 0.13 0.24 0.42 0.71 1.06 1.23 1.41 1.56 1.28 0.85 0.60 0.51 0.51 0.52 0.48 0.43 0.39 0.40 0.42 0.38 0.36 0.37 0.37 0.36 0.39 0.40 0.38 0.37 0.37 0.38 0.36 0.34 0.35"}, "peaks_in_eV_(and_Mb)": {"r²SCAN, whole hole": "535.6 (1.66), 544.5 (0.41)", "r²SCAN, half a hole": "535.7 (1.87)", "LAK, whole hole": "535.4 (1.56)"}, "edge_eV": {"r²SCAN, whole hole": 532.65, "r²SCAN, half a hole": 532.63, "LAK, whole hole": 532.54}, "mean_energy_eV": {"r²SCAN, whole hole": 538.52, "r²SCAN, half a hole": 538.82, "LAK, whole hole": 538.45}}, "absorption_with_the_defect": {"cross-section_in_Mb_at_every_0.5_eV_from_528_eV": {"r²SCAN, whole hole": "0.00 0.00 0.00 0.00 0.00 0.00 0.01 0.04 0.11 0.23 0.41 0.66 1.04 1.42 1.52 1.45 1.30 1.08 0.80 0.57 0.48 0.39 0.30 0.31 0.34 0.40 0.44 0.41 0.36 0.35 0.35 0.34 0.35 0.38 0.40 0.42 0.43 0.44 0.46 0.47 0.47", "r²SCAN, half a hole": "0.00 0.00 0.00 0.00 0.00 0.01 0.02 0.07 0.14 0.23 0.36 0.53 0.79 1.07 1.37 1.71 1.75 1.51 1.16 0.91 0.72 0.52 0.43 0.44 0.49 0.55 0.52 0.47 0.44 0.43 0.40 0.39 0.42 0.43 0.44 0.45 0.47 0.49 0.53 0.55 0.51", "LAK, whole hole": "0.00 0.00 0.00 0.00 0.00 0.00 0.02 0.06 0.14 0.28 0.47 0.74 1.13 1.46 1.48 1.34 1.17 0.96 0.72 0.54 0.45 0.36 0.30 0.30 0.33 0.39 0.42 0.39 0.34 0.33 0.34 0.33 0.34 0.38 0.40 0.40 0.41 0.42 0.44 0.46 0.46"}, "peaks_in_eV_(and_Mb)": {"r²SCAN, whole hole": "534.9 (1.52), 541.0 (0.44)", "r²SCAN, half a hole": "535.8 (1.78), 540.6 (0.55)", "LAK, whole hole": "534.7 (1.51), 541.0 (0.42)"}, "edge_eV": {"r²SCAN, whole hole": 532.57, "r²SCAN, half a hole": 532.57, "LAK, whole hole": 532.42}, "mean_energy_eV": {"r²SCAN, whole hole": 538.59, "r²SCAN, half a hole": 538.82, "LAK, whole hole": 538.49}}, "change_from_the_perfect_film_eV": {"edge": {"r²SCAN, whole hole": -0.07, "r²SCAN, half a hole": -0.06, "LAK, whole hole": -0.12}, "mean energy": {"r²SCAN, whole hole": 0.07, "r²SCAN, half a hole": 0.0, "LAK, whole hole": 0.04}}, "run_times": ["r²SCAN ground state, with core levels and field gradients, in VASP, 2 runs (167 to 168 atoms): 499 to 561 s each on 16 vCPUs (AMD EPYC, Intel Xeon).", "r²SCAN single point with a core hole, and its absorption at that density, in VASP, 2 runs (167 to 168 atoms): 2,435 to 3,523 s each on 16 vCPUs (AMD EPYC, Intel Xeon).", "r²SCAN single point with half a core hole, and its absorption at that density, in VASP, 2 runs (167 to 168 atoms): 1,815 to 2,508 s each on 16 vCPUs (AMD EPYC, Intel Xeon).", "LAK single point with a core hole, and its absorption at that density, in VASP, 2 runs (167 to 168 atoms): 2,807 to 3,093 s each on 16 vCPUs (AMD EPYC, Intel Xeon).", "LAK ground state, with core levels and field gradients, in VASP, 2 runs (167 to 168 atoms): 693 to 1,584 s each on 16 vCPUs (AMD EPYC, Intel Xeon)."]}